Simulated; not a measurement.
{"formula": "Tl2Sc2SnSe6", "space_group": "C2/m", "property": "Bader charges", "method": {"name": "r²SCAN+rVV10, with Bader's analysis of the density", "program": "our DFT code", "known_error": "In our tests on over 100 crystals, our DFT code's and VASP's mean charges of an element differed by 0.01 e in the median, and by about 0.3 e at most, in perchlorates, where our DFT code's match a calculation with all the electrons."}, "notes": ["A Bader charge is not an oxidation state: in a salt it's usually smaller, and in an alloy it also counts how the atoms share the space.", "Our own script averages the atoms' charges, and gives any maximum of the density on a bond between two like atoms of a non-metal or metalloid to those atoms.", "The values leave out spin–orbit coupling."], "caution": "The crystal's structure or ground state is in some doubt; see the notes after the results.", "values": {"mean_charges_e": {"Tl": 0.6, "Sc": 1.81, "Sn": 1.4, "Se": -1.04}, "mean_basin_volumes_Å3": {"Tl": 31.3, "Sc": 10.8, "Sn": 16.6, "Se": 33.2}}, "structure": {"cell": {"a": 6.732, "b": 11.724, "c": 8.087, "beta": 106.59}, "sites": [["Tl", "4g", 0, 0.168, 0], ["Sc", "4h", 0, 0.3302, 0.5], ["Sn", "2c", 0, 0, 0.5], ["Se", "4i", 0.265, 0, 0.3048], ["Se", "8j", 0.2365, 0.1645, 0.6978]], "relaxed_in": "r²SCAN+rVV10", "starting_structure": "a calculated one from the Alexandria database"}, "ground_state": {"method": "r²SCAN+rVV10", "program": "our DFT code", "energy_above_hull_meV_per_atom": 33, "magnetic_order": "none"}, "notes_on_the_results": {"notes": ["The remaining notes are on the crystal's structure and ground state.", "In r²SCAN+rVV10, a gap as narrow as this crystal's is often half the real one, or less."]}, "run_times": {"this_property": ["Our DFT code, r²SCAN+rVV10 single point with Bader charges (11 atoms, 180 k-points): 16 s on 16 vCPUs (Intel Xeon)."]}}